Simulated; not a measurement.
{"title": "Ge₂H₆(g) → Ge₂H₅* + H*, at the two atoms of one dimer (bare Ge and bare Sn) on Ge(001)-2×1", "sort": "dissociative adsorption", "process": "epitaxy on Ge from the vapour, or its doping, pretreatment or contamination", "equation": "Ge₂H₆(g) → Ge₂H₅* + H*", "surface": "Ge(001)-2×1: rows of dimers, eight to a cell. It is clean. The site is the two atoms of one dimer (Ge and Sn), which are bare. In the equation, * marks a group on the surface.", "molecules": ["digermane"], "series": [{"series": "dissociative adsorption, as the site's atoms change (reaction: Ge₂H₆(g) → Ge₂H₅* + H*; crystal: Ge; face: (001)-2×1; cover of the other sites: none; site: the two atoms of one dimer)", "what_changes": "the site's atoms", "here": "at the two atoms of one dimer (bare Ge and bare Sn)"}, {"series": "dissociative adsorption, as the reaction changes (crystal: Ge; face: (001)-2×1; cover of the other sites: none; at the two atoms of one dimer (bare Ge and bare Sn))", "what_changes": "the reaction", "here": "Ge₂H₆(g) → Ge₂H₅* + H*"}, {"series": "dissociative adsorption, as the cover of the other sites changes (reaction: Ge₂H₆(g) → Ge₂H₅* + H*; crystal: Ge; face: (001)-2×1; at the two atoms of one dimer (bare Ge and bare Sn))", "what_changes": "the cover of the other sites", "here": "none"}, {"series": "dissociative adsorption, as the site changes (reaction: Ge₂H₆(g) → Ge₂H₅* + H*; crystal: Ge; face: (001)-2×1; cover of the other sites: none; site's atoms: Ge and Sn)", "what_changes": "the site", "here": "at the two atoms of one dimer (bare Ge and bare Sn)"}], "method": {"slab": "The slab has 7 atomic layers, and was built at the bulk's r²SCAN+rVV10 lattice constants. Its lowest two layers are held, as is the underside's ending of H. The top's reconstruction and cover were chosen, and weren't tested against others. For this record DFT relaxed all but the 64 held atoms of the slab's 144 (SnGe₁₁₁H₃₂), in a periodic cell of 16.00 by 16.00 Å at 90° (2.56 nm²) that is 27.5 Å high.", "dft": "Plane-wave PAW DFT in our DFT code, with a cutoff of 510 eV (around which the plane waves fade out), the single k-point (0.25, 0.25), Gaussian smearing of 0.02 eV and a dipole correction. Each gas is one molecule in a box, at the same cutoff. Structures were converged on r²SCAN+rVV10's own forces, to 0.03 eV/Å unless a doubt says otherwise, by our optimiser, in which a learned potential only chooses the next point. Each energy is then a single point with a search for lower electronic states, magnetic ones included. The values in HSE06-D3(BJ), rev-vdW-DF2 and RPBE are such single points on r²SCAN+rVV10's structures, and not those methods' own minima or saddles. RPBE has no dispersion term, so can put a state that dispersion binds, as it does a large adsorbed molecule, far too high.", "search": "Paths were searched with the potential PET-MAD (PET-MAD-S 1.6, learned from r²SCAN without spin), with D3(BJ) added. From 2 choices of reacting atoms it relaxed 218 poses with the bonds half made, tried to climb from 35 of them to saddles, and drove the bonds from 52 other starts, and found 44 paths, repeats included. The choices were of these sorts: Ge₂H₅ goes to the Ge atom and H to the Sn atom; Ge₂H₅ goes to the Sn atom and H to the Ge atom. Some of those tries were on this slab with its other bare atoms of group IV capped by H, since the potential can let them catch the fragments. A saddle from there was only a first guess on the bare slab. 2 of the lowest paths were then tried in DFT. The record gives one that runs downhill from the gas if there is one, and otherwise the lowest, preferring those without side reactions. Each saddle has a negative curvature in DFT, and was followed down on both sides. A lower path, or another reaction altogether, may exist. Any barrier between the gas and the path's start wasn't searched for in DFT.", "zero_point_terms": "They are harmonic, from the vibrations of 14 atoms at and around the reacting bonds, with all the others held. Each is for r²SCAN+rVV10's own states, and needn't suit a method whose value is between others.", "warnings": "The optimiser's points go through the program's interface for dynamics, which can warn of a trajectory's energy whenever the search jumps to an unrelated structure. A real change of electronic state at a given structure shows against its single point, and is then listed as a doubt."}, "known_errors": ["This sort of step missed our check against measurements. Against 3 measured activation energies of hydrides' and HCl's sticking on Si(001) and Ge(001), with zero-point terms added and the lowest of our mechanisms for each, r²SCAN+rVV10 was off by 0.33 eV on average (98% of their mean size), and too low in each. On the same structures the error was 0.26 eV (77%) in HSE06-D3(BJ), 0.21 eV (62%) in rev-vdW-DF2, 0.19 eV (57%) in RPBE. An apparent activation energy of sticking is only a rough measure of the saddle's energy from the gas.", "In 94 random steps of this kind, a second search with two to four times the tries found a path more than 0.1 eV lower, or one with no barrier, in 6, where barriers averaged 1.0 eV. Six slower ones hadn't ended, and neither search can find a mechanism that wasn't among its routes.", "On our structures, mostly of non-metals, VASP's single points repeated 133 of r²SCAN+rVV10's barriers to 0.008 eV on average (1% of their mean size), and 159 reaction energies to 0.012 eV (1%). A finer k-mesh moved such values by under 0.01 eV on average (under 1%), and by 0.17 eV at most.", "Energies are electronic ones, extrapolated to no smearing, with no zero-point, thermal or entropy terms and no spin–orbit coupling. They hold for this slab and coverage, and the slab's size wasn't varied for this case."], "doubts": ["Some of these results are doubtful; see the notes after them."], "reacting_bonds": {"site_and_mechanism": "Ge₂H₅ goes to the Ge atom and H to the Sn atom", "bonds_to_form": ["Ge146–Ge11", "H147–Sn12"], "bonds_to_break": ["Ge146–H147"]}, "outcome": "One saddle was found on the path.", "values": [{"quantity": "barrier"}, {"quantity": "saddle's energy from the gas"}, {"quantity": "reverse barrier"}, {"quantity": "largest rise"}, {"quantity": "adsorption energy", "definition": "The energy of the adsorbed complex less that of the reactants apart. It's negative where the gas binds, before it reacts. Only places near the reacting sites were searched.", "eV": {"r²SCAN+rVV10": -0.6, "HSE06-D3(BJ)": -0.75, "rev-vdW-DF2": -0.5, "RPBE": 0.13}, "agreement": "The slab's 3 methods with dispersion agree on the sign, and span 0.25 eV, or 42% of r²SCAN+rVV10's value. RPBE, without dispersion, has the opposite sign to r²SCAN+rVV10.", "zero_point_term_to_add_eV": {"r²SCAN+rVV10": -0.01}}, {"quantity": "reaction energy", "definition": "The energy of the path's end less that of the reactants apart. It's negative where the step releases energy. The product is the minimum in which this path ends, and may not be the lowest.", "eV": {"r²SCAN+rVV10": -1.37, "HSE06-D3(BJ)": -1.52, "rev-vdW-DF2": -1.01, "RPBE": -0.48}, "agreement": "The slab's 3 methods with dispersion agree on the sign, and span 0.51 eV, or 37% of r²SCAN+rVV10's value. RPBE, without dispersion, has the same sign as r²SCAN+rVV10.", "zero_point_term_to_add_eV": {"r²SCAN+rVV10": 0.0}}, {"quantity": "reaction energy to the lowest product found", "definition": "The same equation's energy, to the lowest product of a separate search over sites and conformers, which a learned potential proposed and DFT relaxed. No path to that product was calculated. This case's series take this value. Its route or site, before it relaxed: Ge₂H₅ goes to the Sn atom and H to the Ge atom. In it Ge11 is bonded to H147, Ge23, Ge27 and Sn12; Sn12 is bonded to Ge146, Ge24, Ge28 and Ge11; Ge146 is bonded to H148, H149, Ge145 and Sn12; H147 is bonded to Ge11.", "eV": {"r²SCAN+rVV10": -1.73, "HSE06-D3(BJ)": -1.87, "rev-vdW-DF2": -1.32, "RPBE": -0.65}, "agreement": "The slab's 3 methods with dispersion agree on the sign, and span 0.55 eV, or 32% of r²SCAN+rVV10's value. RPBE, without dispersion, has the same sign as r²SCAN+rVV10."}], "states": {"about": "All of these are r²SCAN+rVV10's, unless a key names another method. An atom's number is its place in the cell, and a bonded neighbour is any atom within about 1.3 times the sum of the covalent radii, which at a saddle can be a mere contact. Energies count from the surface before the step, with any arriving gas far away. An imaginary wavenumber is from DFT's curvature along a direction that the optimiser's model gave, so its size is a lower limit. Stiff vibrations are the harmonic ones above 1300 cm⁻¹, of the atoms around the reacting bonds alone. Bader's charges are left out where their basins were doubtful, and on a slab with covalent bonds between like atoms, where their signs can mislead. Löwdin's are on another scale, and are too positive by the electrons that their orbitals miss, as their mean shows. A slab's gap and edges are those of the whole thin slab at its k-points, surface states and underside included, so they aren't the material's own. Those points omit Γ, so they can overstate even the slab's gap, and serve only to compare states. Where a molecule has no bound empty level, its LUMO is a state of its box. The dipole is the whole cell's, and is positive where its positive end is on top.", "in_order": [{"state": "the surface before the step", "is": "a minimum", "bonded_neighbours_Å": {"Ge11": "Ge27 2.43, Ge23 2.43, Sn12 2.74", "Sn12": "Ge24 2.72, Ge28 2.72, Ge11 2.74"}, "loewdin_charges_e": {"Ge11": 0.14, "Sn12": 0.09, "mean of all atoms": 0.03}, "gap_eV": {"r²SCAN+rVV10": 0.74, "HSE06-D3(BJ)": 1.09}, "band_edges_from_the_vacuum_eV": {"r²SCAN+rVV10": {"highest_filled": -5.12, "lowest_empty": -4.38}, "HSE06-D3(BJ)": {"highest_filled": -5.21, "lowest_empty": -4.12}}, "dipole_e_Å": -0.07}, {"state": "the arriving gas", "is": "a molecule of Ge₂H₆", "lengths_Å": {"Ge146–H147": 1.52}, "stiff_vibrations_per_cm": [2136, 2141, 2145, 2146, 2155, 2156], "bonded_neighbours_Å": {"Ge146": "H148 1.52, H149 1.52, H147 1.52, Ge145 2.40", "H147": "Ge146 1.52"}, "loewdin_charges_e": {"Ge146": 0.28, "H147": -0.04, "mean of all atoms": 0.04}, "homo_lumo_gap_eV": {"r²SCAN+rVV10": 6.99, "HSE06-D3(BJ)": 7.16}}, {"state": "the adsorbed complex", "is": "a minimum off the path, the lowest that was found with the gas whole, which may lie at another site", "energy_eV": -0.6, "lengths_Å": {"Ge146–H147": 1.59, "H147–Ge11": 1.88, "Ge146–Ge11": 3.41}, "stiff_vibrations_per_cm": [1813, 2126, 2138, 2144, 2156, 2164], "bonded_neighbours_Å": {"Ge11": "H147 1.88, Ge27 2.45, Ge23 2.45, Sn12 2.77", "Ge146": "H148 1.52, H149 1.52, H147 1.59, Ge145 2.41", "H147": "Ge146 1.59, Ge11 1.88"}, "loewdin_charges_e": {"Ge11": 0.12, "Ge146": 0.36, "H147": -0.07, "mean of all atoms": 0.03}, "gap_eV": {"r²SCAN+rVV10": 0.74, "HSE06-D3(BJ)": 1.09}, "dipole_e_Å": 0.26, "other_bonds_since_the_reactants": "Ge11–H147 formed"}, {"state": "the path's start", "is": "a minimum", "energy_eV": -0.54, "lengths_Å": {"Ge146–Ge11": 4.38, "H147–Sn12": 3.4, "Ge146–H147": 1.52}, "other_bonds_since_the_reactants": "Ge11–H151 formed"}, {"state": "the saddle", "is": "a saddle", "energy_eV": 0.27, "lengths_Å": {"Ge146–Ge11": 2.74, "H147–Sn12": 2.1, "Ge146–H147": 1.7}, "angles_deg": {"H147–Ge146–Ge11": 67, "Ge146–H147–Sn12": 145}, "imaginary_wavenumber_per_cm": 190, "stiff_vibrations_per_cm": [2082, 2099, 2108, 2130, 2140], "bonded_neighbours_Å": {"Ge11": "Ge27 2.46, Ge23 2.46, Ge146 2.74, Sn12 2.71", "Sn12": "H147 2.10, Ge28 2.68, Ge24 2.68, Ge11 2.71", "Ge146": "H149 1.53, H148 1.53, H147 1.70, Ge145 2.47, Ge11 2.74", "H147": "Ge146 1.70, Sn12 2.10"}, "loewdin_charges_e": {"Ge11": 0.02, "Sn12": 0.18, "Ge146": 0.16, "H147": -0.02, "mean of all atoms": 0.03}, "gap_eV": {"r²SCAN+rVV10": 0.72, "HSE06-D3(BJ)": 1.05}, "dipole_e_Å": 0.0}, {"state": "the path's end", "is": "a minimum", "energy_eV": -1.37, "lengths_Å": {"Ge146–Ge11": 2.43, "H147–Sn12": 1.72, "Ge146–H147": 3.81}, "stiff_vibrations_per_cm": [1846, 2082, 2095, 2119, 2141, 2151], "bonded_neighbours_Å": {"Ge11": "Ge146 2.43, Ge23 2.47, Ge27 2.47, Sn12 2.67", "Sn12": "H147 1.72, Ge28 2.62, Ge24 2.62, Ge11 2.67", "Ge146": "H149 1.53, H148 1.53, Ge145 2.40, Ge11 2.43", "H147": "Sn12 1.72"}, "loewdin_charges_e": {"Ge11": -0.05, "Sn12": 0.36, "Ge146": 0.16, "H147": -0.08, "mean of all atoms": 0.03}, "gap_eV": {"r²SCAN+rVV10": 0.74, "HSE06-D3(BJ)": 1.1}, "dipole_e_Å": -0.06}]}, "structures": {"about": "Positions in Å of the reacting groups and the atoms that hold them, with the vacuum along +z. The slab is periodic in its plane, so two bonded atoms may be printed a cell apart. The minima and saddles are r²SCAN+rVV10's.", "the path's start": "Ge11 8.82 8.01 15.07; Sn12 11.43 8.02 16.01; Ge23 8.09 5.87 14.10; Ge24 11.92 6.10 14.14; Ge27 8.08 10.13 14.10; Ge28 11.92 9.92 14.13; Ge145 7.07 7.21 17.73; Ge146 8.78 6.11 19.02; H147 9.97 5.80 18.13; H148 9.21 7.07 20.13; H149 8.21 4.84 19.62; H150 6.21 8.19 18.52; H151 7.82 8.16 16.69; H152 6.19 6.31 16.87", "the saddle": "Ge11 8.75 8.00 15.21; Sn12 11.41 8.00 15.75; Ge23 8.07 5.89 14.14; Ge24 11.96 5.99 14.07; Ge27 8.07 10.11 14.15; Ge28 11.97 10.01 14.07; Ge145 6.12 7.99 17.35; Ge146 8.52 7.97 17.94; H147 10.13 7.99 17.41; H148 8.61 9.21 18.84; H149 8.62 6.70 18.79; H150 5.29 7.97 18.64; H151 5.86 9.26 16.56; H152 5.86 6.74 16.52", "the path's end": "Ge11 8.51 8.00 15.38; Sn12 11.18 8.00 15.50; Ge23 8.10 5.91 14.14; Ge24 11.93 5.95 14.05; Ge27 8.10 10.09 14.15; Ge28 11.93 10.06 14.06; Ge145 5.87 7.97 18.67; Ge146 8.10 7.99 17.78; H147 11.85 8.00 17.09; H148 8.83 9.23 18.32; H149 8.85 6.77 18.31; H150 5.97 7.95 20.20; H151 5.10 9.21 18.24; H152 5.11 6.73 18.22"}, "notes_on_the_results": {"doubts": ["Another proposed path, which might be lower, came to nothing in DFT. It reacted in another way first."]}, "run_times": ["relaxations with the learned potential PET-MAD and D3(BJ) (144 atoms): 32 s on 8 vCPUs (AMD EPYC).", "r²SCAN+rVV10 relaxation in our DFT code, with the learned potential PET-MAD choosing the steps, 8 runs (144 to 152 atoms): 85 to 907 s each on 16 vCPUs (AMD EPYC, Intel Xeon).", "r²SCAN+rVV10 single point in our DFT code, with a search for lower electronic states, 11 runs (144 to 152 atoms): 162 to 933 s each on 16 vCPUs (AMD EPYC, Intel Xeon, Intel Xeon Platinum 8375C).", "search for the step's paths with the learned potential PET-MAD and D3(BJ), 2 runs (152 to 166 atoms): 4,362 to 6,343 s each on 16 vCPUs (AMD EPYC).", "r²SCAN+rVV10 relaxation of a molecule in our DFT code, with the learned potential PET-MAD choosing the steps (8 atoms): 21 s on 8 vCPUs (AMD EPYC).", "r²SCAN+rVV10 single point of a molecule in our DFT code, with a search for lower electronic states (8 atoms): 20 s on 8 vCPUs (AMD EPYC).", "r²SCAN+rVV10 search for saddles and their ends in our DFT code, with the learned potential PET-MAD choosing the steps (152 atoms): 4,757 s on 16 vCPUs (Intel Xeon).", "search for the lowest product with the learned potential PET-MAD and D3(BJ) (152 atoms): 560 s on 16 vCPUs (Intel Xeon).", "rev-vdW-DF2 single point in our DFT code, with a search for lower electronic states, 2 runs (144 to 152 atoms): 146 to 346 s each on 16 vCPUs (AMD EPYC, AMD EPYC 9755).", "RPBE single point in our DFT code, with a search for lower electronic states, 2 runs (144 to 152 atoms): 154 to 346 s each on 16 vCPUs (AMD EPYC, AMD EPYC 9755).", "HSE06-D3(BJ) single point in our DFT code, with a search for lower electronic states (152 atoms): 45 s on one H100.", "rev-vdW-DF2 single point of a molecule in our DFT code, with a search for lower electronic states (8 atoms): 14 s on 8 vCPUs (AMD EPYC).", "RPBE single point of a molecule in our DFT code, with a search for lower electronic states (8 atoms): 6 s on 8 vCPUs (AMD EPYC).", "HSE06-D3(BJ) single point of a molecule in our DFT code, with a search for lower electronic states (8 atoms): 18 s on 8 vCPUs (AMD EPYC).", "HSE06-D3(BJ) single point in our DFT code, with a search for lower electronic states (144 atoms): 35 s on one H200.", "rev-vdW-DF2 single points on 3 structures in our DFT code, with a search for lower electronic states (152 atoms): 782 s on 16 vCPUs (Intel Xeon).", "RPBE single points on 3 structures in our DFT code, with a search for lower electronic states (152 atoms): 1,567 s on 16 vCPUs (Intel Xeon).", "HSE06-D3(BJ) single points on 3 structures in our DFT code, with a search for lower electronic states (152 atoms): 131 s on one H100.", "r²SCAN+rVV10 force constants by finite differences in our DFT code, 4 runs (144 to 152 atoms): 894 to 4,932 s each on 16 vCPUs (AMD EPYC, Intel Xeon).", "r²SCAN+rVV10 force constants by finite differences in our DFT code (8 atoms): 106 s on 8 vCPUs (AMD EPYC)."]}